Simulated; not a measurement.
{"formula": "IrAs3", "space_group": "Im-3", "property": "relaxed structure and ground state", "method": {"name": "PBE", "program": "dft", "in_general": "The crystal is relaxed with density functional theory in a plane-wave PAW code, using PBE, a GGA functional, with spin. DFT starts from a learned potential's guess (PET-MAD or PET-OMat) where that lies near the starting structure, and from the starting structure too where the guess goes far. A few collinear magnetic orders are tried wherever a moment survives, and the relaxation keeps the starting symmetry unless such an order lowers it. All this is at 0 K, for perfectly ordered crystals, without zero-point energy, spin–orbit coupling, a Hubbard U or long-range dispersion forces."}, "values": {"volume_Å3_per_atom": 19.76, "density_g_per_cm3": 8.76, "formation_energy_eV_per_atom": -0.42, "band_gap_eV": 0.0, "magnetic_order": "none"}, "structure": {"cell": {"a": 8.584}, "sites": [["Ir", "8c", 0.25, 0.25, 0.25], ["As", "24g", 0, 0.1458, 0.3479]], "relaxed_in": "PBE", "starting_structure": "a measured one from the Crystallography Open Database", "before_relaxation": {"space_group": "Im-3", "cell": {"a": 8.467}, "sites": [["Ir", "8c", 0.25, 0.25, 0.25], ["As", "24g", 0, 0.1454, 0.3477]]}}, "measured": ["Measured at an unlisted temperature: a = 8.467 Å (Acta Chemica Scandinavica A 28, 99, 1974; COD 9016517). The relaxed volume is 4.2% larger. In the measured cell, the relaxed fractional coordinates put every atom within 0.01 Å of its measured place."], "notes_on_the_results": {"notes": ["Relaxed IrAs₃: space group Im-3, 16 atoms in the primitive cell, 19.76 Å³ per atom, 8.76 g/cm³", "Neighbours: Ir has 6 As at 2.47 Å [IrAs₆ octahedron, angles 84 to 96°]. As has 2 Ir at 2.47 Å and 2 As at 2.50 and 2.61 Å.", "Formation energy: −0.420 eV per atom, from fcc Ir (space group Fm-3m) and grey As (space group R-3m).", "Magnetism: no moments survive from a start with parallel spins.", "Band gap (PBE): none, or under 0.05 eV, as the valence and conduction bands touch or nearly do. They are at most 0.04 eV apart, and the search goes no further. The density of states at the Fermi level, averaged over about 0.1 eV, is under 0.02 per eV per atom."]}, "run_times": {"this_calculation": ["PBE single point, 4 runs (16 atoms): from 12 s (256 k-points) to 22 s (5×5×5 k-mesh, spin-polarised, light settings) on 4 vCPUs, summing to 67 s.", "PBE relaxation, 2 runs (16 atoms): 22 s (5×5×5 k-mesh, 2 steps) and 31 s (4×4×4 k-mesh, 5 steps) on 4 vCPUs (Intel Xeon).", "PBE single point with band energies, 2 runs (16 atoms, 6×6×6 k-mesh): 11 s (bands at 59 k-points) and 11 s (bands at 151 k-points) on 16 vCPUs (AMD EPYC).", "PBE single point with band energies (16 atoms, 6×6×6 k-mesh, bands at 2 k-points): 19 s on 4 vCPUs (Intel Xeon).", "Together these used 15 vCPU-minutes."]}}